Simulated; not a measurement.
{"formula": "C19H12BrN", "space_group": "P-1", "property": "effective masses", "method": {"name": "r²SCAN+rVV10 without spin–orbit coupling or phonons, as the bare bands' conductivity masses, averaged over each edge's carriers at 300 K", "program": "The DFT code and BoltzTraP2 26.3.1"}, "notes": ["A carrier's mass is the harmonic mean over directions.", "The distance to the next band is the least at one k-point, among the states within 0.1 eV of the edge.", "A density-of-states mass gives the effective density of states at 300 K, and can lie under the conductivity mass where a band isn't parabolic.", "Values are capped at 50 mₑ. A heavier mass is only rough, and the interpolation's noise can make it far too light.", "Coordinates of k are in the reciprocal axes of the conventional cell.", "The remaining notes are on the crystal's structure and ground state.", "In a crystal of molecules, the gap in r²SCAN+rVV10 was typically 35 to 45% narrower than by G₀W₀ in our tests."], "values": {"electron_mass_mₑ": 4.8, "electron_masses_by_direction_mₑ": {"at 8° from a": 2.1, "at 9° from b": 9.9, "at 5° from the normal to the ab plane": 20}, "electron_density_of_states_mass_mₑ": 4.2, "effective_density_of_conduction_states_at_300_K_per_cm3": 2.1e+20, "conduction_bottom_at": "zone-boundary point k = (0, 0.5, −0.5)", "distance_to_the_next_conduction_band_eV": 0.0, "hole_mass_mₑ": 6.4, "hole_masses_by_direction_mₑ": {"along a": 2.4, "at 3° from b": 20, "at 3° from the normal to the ab plane": "over 50"}, "hole_density_of_states_mass_mₑ": 5.4, "effective_density_of_valence_states_at_300_K_per_cm3": 3.1e+20, "valence_top_at": "zone-boundary point k = (0, 0, 0.5)", "distance_to_the_next_valence_band_eV": 0.01}, "structure": {"cell": {"a": 3.89, "b": 11.519, "c": 15.213, "alpha": 105.97, "beta": 94.25, "gamma": 90.3}, "sites": [["C", "2i", 0.0089, 0.1736, 0.3664], ["C", "2i", 0.0185, 0.355, 0.3106], ["C", "2i", 0.0649, 0.7028, 0.6217], ["C", "2i", 0.0705, 0.881, 0.5653], ["C", "2i", 0.1643, 0.108, 0.2845], ["C", "2i", 0.1654, 0.2935, 0.2337], ["C", "2i", 0.2189, 0.6386, 0.5425], ["C", "2i", 0.2182, 0.8159, 0.4878], ["C", "2i", 0.2405, 0.169, 0.2187], ["C", "2i", 0.2877, 0.3403, 0.7339], ["C", "2i", 0.2935, 0.6938, 0.4764], ["C", "2i", 0.3491, 0.7029, 0.116], ["C", "2i", 0.3689, 0.9291, 0.1974], ["C", "2i", 0.3745, 0.2237, 0.7334], ["C", "2i", 0.3958, 0.1028, 0.1406], ["C", "2i", 0.391, 0.4364, 0.8093], ["C", "2i", 0.4223, 0.5851, 0.1156], ["C", "2i", 0.4443, 0.8013, 0.1911], ["C", "2i", 0.4584, 0.9825, 0.129], ["H", "2i", 0.0124, 0.9753, 0.5751], ["H", "2i", 0.0369, 0.5499, 0.6773], ["H", "2i", 0.1348, 0.3551, 0.6756], ["H", "2i", 0.2308, 0.3383, 0.1828], ["H", "2i", 0.2773, 0.5445, 0.5348], ["H", "2i", 0.2794, 0.8587, 0.4354], ["H", "2i", 0.2929, 0.1479, 0.6755], ["H", "2i", 0.3335, 0.5107, 0.0574], ["H", "2i", 0.3245, 0.5281, 0.8109], ["H", "2i", 0.4144, 0.6436, 0.4159], ["H", "2i", 0.4135, 0.0698, 0.9292], ["H", "2i", 0.4706, 0.1482, 0.0909], ["N", "2i", 0.2322, 0.9905, 0.2732], ["Br", "2i", 0.1053, 0.7234, 0.0076]], "relaxed_in": "r²SCAN+rVV10", "starting_structure": "a measured one from the Crystallography Open Database"}, "ground_state": {"method": "r²SCAN+rVV10", "program": "dft", "energy_above_hull_meV_per_atom": 218, "magnetic_order": "none"}, "notes_on_the_results": {"notes": ["Holes, whose edge lies at the zone-boundary point k = (0, 0, 0.5): 2.40 mₑ along a, 20.1 at 3° from b and 260 at 3° from the normal to the ab plane, with a harmonic mean of 6.38. Their density-of-states mass, with all bands and valleys, is 5.38 mₑ. At the edge's own wavevector, the next band lies 0.04 eV lower. Among the states within 0.1 eV of the edge, that vertical distance falls to about 0.01 eV."], "on_the_method": {"known_error": "We have no test on crystals of molecules or on bands as narrow as its electrons' and holes', whose masses depend strongly on the functional, and whose real carriers often hop as small polarons."}}, "run_times": {"this_property": ["r²SCAN+rVV10 single point with band energies, 4 runs (66 atoms, 20 k-points): from 26 s (bands at 55 k-points) to 1.8 min (bands at 320 k-points) on 16 vCPUs (Intel Xeon), summing to 4.8 min.", "BoltzTraP2, band interpolation and Boltzmann transport (66 atoms, 5 bands, 169 irreducible k-points): 3 s on 4 vCPUs (AMD EPYC).", "Together these used 76 vCPU-minutes."]}}